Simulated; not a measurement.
{"formula": "SrWF5", "space_group": "C2/c", "property": "relaxed structure and formation energy", "method": {"name": "r²SCAN+U (U = 3 eV on W)", "program": "dft", "known_error": "On oxides and halides with a U in our tests, it missed measured formation enthalpies by 0.03 eV per atom and volumes by 1% on average. Its competing phases and elements may have used one too. Put on one zero, their energies agreed within 0.13 meV per atom in nine of ten, but about one magnetic run in fifty ended in another state."}, "notes": ["A learned potential took the relaxation's first steps, and DFT finished it. No distortion of lower symmetry was looked for, except any that an order of spins or orbitals brings, so the crystal may be unstable against one.", "The values with spin–orbit coupling rest on a further run, with no atom moved and the spins started along c. All the others leave it out.", "The hull is built from a list of measured and predicted phases of these elements, in the same method. Most of those were relaxed by a learned potential and then loosely by DFT, which in a few left the potential's cell as it was.", "The energies of the metals with a U, and of O₂, F₂ and Cl₂, each have a shift that is fitted to measured formation enthalpies.", "In our tests on fluorides of Cr and Co, the method favoured the metal's higher valence by about 0.2 eV per metal atom, which bears on the energy above the hull.", "A label such as F1 counts that element's sites, in the structure's order.", "The formation energy is relative to fcc Sr (ferromagnetic in r²SCAN, unlike the real metal; the moments lower that metal by about 8 meV per Sr atom), W's fitted energy and F₂'s fitted energy.", "Our list of phases has no other structure of this formula, so none was compared.", "The formation energy isn't corrected for spin–orbit coupling.", "The gap in r²SCAN+U may be too narrow, but a U on Mo or W can also open a gap in a crystal that is really a metal.", "The magnetic orders were compared without spin–orbit coupling, which is strong on W, and can change which is lowest.", "r²SCAN+U can choose the wrong magnetic order, or give one to a crystal that really has none."], "caution": "Some of these results are doubtful; see the notes after them.", "values": {"formation_energy_eV_per_atom": -3.226, "energy_above_hull_meV_per_atom": 48, "band_gap_eV": 3.35, "gap_is_direct": false, "least_direct_gap_eV": 3.38, "density_g_per_cm3": 4.92, "volume_Å3_per_atom": 17.67, "magnetic_order": "antiferromagnetic", "kind_of_order_is_decided_in_this_method": true, "net_moment_μB_per_formula_unit": 0.0, "band_gap_with_spin_orbit_eV": 3.31, "dimensions_of_bonding": 3, "is_polar": false, "nearest_neighbours_Å": {"W–F": 2.04, "Sr–F": 2.36}, "neighbours": {"Sr": "7 F at 2.36 to 2.58 Å [distorted SrF₇ pentagonal bipyramid]", "W": "6 F (2 at 2.04, 2 at 2.08 and 2 at 2.11 Å) [WF₆ octahedron, angles 78 to 102°]", "F1": "2 W at 2.11 Å (144° apart) and 1 Sr at 2.58 Å", "F2": "1 W at 2.08 Å and 2 Sr at 2.46 and 2.53 Å", "F3": "1 W at 2.04 Å and 1 Sr at 2.36 Å"}, "shortest_distances_of_other_pairs_Å": {"Sr–W": 3.81}, "lowest_mixture_of_other_formulas": [{"formula": "SrWF6", "space_group": "C2/m", "share_of_atoms": 0.857, "formation_energy_eV_per_atom": -3.288, "structure_is_by_analogy": true}, {"formula": "SrF2", "space_group": "Fm-3m", "share_of_atoms": 0.107, "formation_energy_eV_per_atom": -4.254, "structure_is_from": "the Materials Project"}, {"formula": "W", "share_of_atoms": 0.036}], "energy_above_that_mixture_meV_per_atom": 48}, "structure": {"cell": {"a": 9.651, "b": 7.013, "c": 8.029, "beta": 114.4}, "sites": [["Sr", "4e", 0, 0.4621, 0.25], ["W", "4a", 0, 0, 0], ["F", "4e", 0, 0.0935, 0.25], ["F", "8f", 0.0074, 0.295, 0.9741], ["F", "8f", 0.2318, 0.0222, 0.6186]], "relaxed_in": "r²SCAN+U (U = 3 eV on W)", "before_relaxation": {"source": "a calculated one from the Alexandria database", "space_group": "C2/c", "cell": {"a": 9.767, "b": 7.112, "c": 8.204, "beta": 114.26}, "sites": [["Sr", "4e", 0, 0.4627, 0.25], ["W", "4a", 0, 0, 0], ["F", "4e", 0, 0.0894, 0.25], ["F", "8f", 0.0073, 0.2967, 0.9727], ["F", "8f", 0.2339, 0.0185, 0.6186]]}}, "notes_on_the_results": {"notes": ["Through its 7 F, Sr shares edges with 2 Sr and 2 W, and corners with 4 W. Through its 6 F, W shares edges with 2 Sr, and corners with 4 Sr and 2 W (W–F–W 144°).", "The lowest calculated mixture of competing phases rests on the fitted energy of W, with which that metal's compounds are usually off by 0.1 eV for each of its atoms, and seldom by over 0.3. Alloys and other metal-rich compounds of W are left out in r²SCAN+U, and one of them might lower the mixture.", "Occupations of the d shells' natural orbitals, out of 1 for each spin, with U = 3 eV on W: W, majority 0.99, 0.98 × 2, 0.22, 0.19 and minority 0.20, 0.17, 0.10, 0.08, 0.07.", "The band gap is indirect, from the zone-boundary point k = (1, 0, −0.5) to Γ. The least direct gap lies at Γ. Here k is in the reciprocal axes of the conventional cell."]}, "run_times": {"relaxation_and_ground_state": ["The learned potential PET-MAD, first guess at the structure, which DFT may not use (14 atoms): 12 s on 4 vCPUs (Intel Xeon).", "r²SCAN+U single point, 6 runs (14 atoms): from 8 s (45 k-points, light settings) to 14 s (50 k-points, spin-polarised, light settings) on 4 vCPUs (AMD EPYC), summing to 71 s.", "r²SCAN+U single point, 9 runs (spin-polarised): from 6 s (14 atoms, 45 k-points, light settings) to 24 s (14 atoms, 192 k-points) on 16 vCPUs (AMD EPYC), summing to 1.8 min.", "r²SCAN+U relaxation (14 atoms, 45 k-points, spin-polarised, 7 steps): 8 s on 16 vCPUs (AMD EPYC).", "r²SCAN+U single point with band energies, 3 runs (14 atoms, spin-polarised): from 11 s (30 k-points, bands at 15 k-points) to 39 s (192 k-points, bands at 180 k-points) on 16 vCPUs (AMD EPYC), summing to 74 s.", "r²SCAN+U+SOC single point with band energies (14 atoms, 30 k-points, bands at 15 k-points): 45 s on 16 vCPUs (AMD EPYC).", "Together these used 69 vCPU-minutes."]}}